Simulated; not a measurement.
{"formula": "C11H18Cl2N4OZn", "space_group": "P-1", "property": "Bader charges", "method": {"name": "r²SCAN+rVV10, with Bader's analysis of the density", "program": "our DFT code", "known_error": "In our tests on over 100 crystals, our DFT code's and VASP's mean charges of an element differed by 0.01 e in the median, and by about 0.3 e at most, in perchlorates, where our DFT code's match a calculation with all the electrons."}, "notes": ["Sites are numbered by element in the order of the structure's list, and are given only where an element's atoms differ by 0.05 e or more.", "A Bader charge is not an oxidation state: in a salt it's usually smaller, and in an alloy it also counts how the atoms share the space.", "Our own script averages the atoms' charges, and gives any maximum of the density on a bond between two like atoms of a non-metal or metalloid to those atoms.", "The remaining notes are on the crystal's structure and ground state.", "In a crystal of molecules, the gap in r²SCAN+rVV10 was typically 35 to 45% narrower than by G₀W₀ in our tests."], "structure": {"cell": {"a": 8.431, "b": 9.374, "c": 9.487, "alpha": 84.89, "beta": 80.39, "gamma": 72.82}, "sites": [["N", "2i", 0.0508, 0.1626, 0.3526], ["N", "2i", 0.1113, 0.8142, 0.6629], ["N", "2i", 0.2746, 0.3691, 0.197], ["N", "2i", 0.4274, 0.3923, 0.1736], ["H", "2i", 0.0513, 0.5581, 0.7973], ["H", "2i", 0.0567, 0.5128, 0.6192], ["H", "2i", 0.0894, 0.3703, 0.7566], ["H", "2i", 0.0651, 0.8176, 0.22], ["H", "2i", 0.1459, 0.8243, 0.7592], ["H", "2i", 0.1597, 0.8206, 0.9743], ["H", "2i", 0.2044, 0.1248, 0.6594], ["H", "2i", 0.2461, 0.2642, 0.5339], ["H", "2i", 0.2634, 0.8302, 0.2402], ["H", "2i", 0.3146, 0.0762, 0.4865], ["H", "2i", 0.2782, 0.9188, 0.9181], ["H", "2i", 0.3308, 0.4797, 0.9019], ["H", "2i", 0.3763, 0.4283, 0.7219], ["H", "2i", 0.4297, 0.8135, 0.6091], ["H", "2i", 0.4466, 0.8, 0.422], ["H", "2i", 0.4621, 0.6381, 0.5365], ["H", "2i", 0.4547, 0.297, 0.8561], ["H", "2i", 0.467, 0.6909, 0.8624], ["Zn", "2i", 0.2319, 0.1708, 0.1878], ["C", "2i", 0.0182, 0.4844, 0.7318], ["C", "2i", 0.0516, 0.1773, 0.4921], ["C", "2i", 0.1131, 0.7898, 0.4343], ["C", "2i", 0.1645, 0.4997, 0.2365], ["C", "2i", 0.172, 0.7679, 0.2775], ["C", "2i", 0.2137, 0.7855, 0.5379], ["C", "2i", 0.2123, 0.1592, 0.5462], ["C", "2i", 0.2493, 0.6079, 0.2385], ["C", "2i", 0.3979, 0.7578, 0.526], ["C", "2i", 0.4183, 0.5343, 0.1965], ["C", "2i", 0.428, 0.415, 0.8223], ["O", "2i", 0.2624, 0.8213, 0.91], ["Cl", "2i", 0.1124, 0.1726, -0.0083], ["Cl", "2i", 0.475, 0.0001, 0.2056]], "relaxed_in": "r²SCAN+rVV10", "starting_structure": "a measured one from the Crystallography Open Database"}, "values": {"mean_charges_e": {"N": -0.86, "H": 0.16, "Zn": 1.21, "C": 0.17, "O": -1.24, "Cl": -0.69}, "charges_of_unlike_sites_e": {"N1": -0.83, "N2": -0.89, "N3": -0.83, "N4": -0.89, "H1": 0.04, "H2": 0.03, "H3": 0.06, "H4": 0.04, "H5": 0.52, "H6": 0.61, "H7": 0.05, "H8": 0.03, "H9": 0.06, "H10": 0.06, "H11": 0.62, "H12": 0.05, "H13": 0.03, "H14": 0.06, "H15": 0.07, "H16": 0.02, "H17": 0.08, "H18": 0.54, "C1": -0.01, "C2": 0.48, "C3": 0.01, "C4": 0.49, "C5": 0.05, "C6": 0.45, "C7": -0.01, "C8": 0.0, "C9": -0.02, "C10": 0.45, "C11": -0.01}, "mean_basin_volumes_Å3": {"N": 12.4, "H": 5.6, "Zn": 11.7, "C": 9.4, "O": 18.8, "Cl": 32.4}}, "ground_state": {"method": "r²SCAN+rVV10", "program": "our DFT code", "energy_above_hull_meV_per_atom": 139, "magnetic_order": "none"}, "run_times": {"this_property": ["Our DFT code, r²SCAN+rVV10 single point with Bader charges (74 atoms, 60 k-points): 51 s on 16 vCPUs (Intel Xeon)."]}}